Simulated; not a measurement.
{"formula": "Zr2ON2", "space_group": "P1", "property": "orbital make-up of the electronic states", "method": {"name": "r²SCAN, with Löwdin's projections of the states", "program": "our DFT code", "known_error": "In our tests on 61 crystals, our DFT code and VASP agreed within 0.05 eV on a centre and 1 point on a share nine times in ten, but another choice of orbitals often changes a share by 10 to 60% of itself, and typically moves a centre by 0.1 eV, or by 0.3 for an early metal's d and 0.7 for a metal's p."}, "notes": ["Our DFT code projects the states on free atoms' orbitals, made orthogonal by Löwdin's method, and our own script averages over energy, so counts and shares are approximate.", "A shell's centre is the mean energy of the middle 80% of its filled states, over all its element's atoms, and its marks are the means around their 10% and 90% points. Its count includes its share of the bonds, so a formally empty shell has one too.", "What a shell has below the lowest energy that is counted, as in the 2s bands of N, O and F, is left out, so its count can be short.", "Energies are from the valence-band top, and states are counted down to −12 eV. A shell may have gaps between its marks, so its centre is a mean and needn't be a level. Weight in a distant band can pull a mark far out, and the centre too.", "The shares of the highest filled and the lowest empty state are means over any states that are degenerate with them. Those within 0.3 eV can differ, since a flatter band nearby can outweigh that state.", "The rest of the states lies in shells that aren't named, such as most elements' outer s, or in no orbital, as between the atoms. Most metals' empty p shells aren't projected on, so their neighbours' counts and shares take in part of that weight.", "The remaining notes are on the crystal's structure and ground state.", "The gap in r²SCAN is typically 20 to 30% too narrow, by our tests."], "caution": "The crystal's structure or ground state is in some doubt; see the notes after the results.", "values": {"filled_shells": {"Zr 4d": {"electrons_per_atom": 1.9, "centre_eV": -3.21, "lower_mark_eV": -4.9, "upper_mark_eV": -1.2}, "O 2p": {"electrons_per_atom": 4.9, "centre_eV": -4.01, "lower_mark_eV": -5.1, "upper_mark_eV": -1.8}, "N 2p": {"electrons_per_atom": 4.2, "centre_eV": -2.1, "lower_mark_eV": -4.0, "upper_mark_eV": -0.6}}, "shares_within_0.3_eV_of_the_valence_band_top_percent": {"N 2p": 81, "Zr 4d": 10, "O 2p": 5, "the rest": 4}, "shares_within_0.3_eV_of_the_conduction_band_bottom_percent": {"Zr 4d": 90, "N 2p": 6, "O 2p": 2, "the rest": 2}, "shares_of_the_highest_filled_state_percent": {"N 2p": 88, "Zr 4d": 6, "O 2p": 2, "the rest": 4}, "shares_of_the_lowest_empty_state_percent": {"Zr 4d": 92, "N 2p": 4, "O 2p": 2, "the rest": 1}}, "structure": {"cell": {"a": 8.777, "b": 8.783, "c": 8.789, "alpha": 109.38, "beta": 109.43, "gamma": 109.51}, "sites": [["Zr", "1a", 0, 0, 0], ["Zr", "1a", 0.0045, 0.5059, 0.4982], ["Zr", "1a", 0.0389, 0.284, 0.8259], ["Zr", "1a", 0.2165, 0.2504, 0.5342], ["Zr", "1a", 0.2356, 0.528, 0.28], ["Zr", "1a", 0.2524, 0.033, 0.7738], ["Zr", "1a", 0.2788, 0.8145, 0.0362], ["Zr", "1a", 0.4595, 0.7838, 0.7505], ["Zr", "1a", 0.4928, 0.5643, 0.0686], ["Zr", "1a", 0.5045, 0.0693, 0.5698], ["Zr", "1a", 0.5451, 0.2808, 0.3187], ["Zr", "1a", 0.7281, 0.7543, 0.5355], ["Zr", "1a", 0.7534, 0.0342, 0.2857], ["Zr", "1a", 0.765, 0.5344, 0.7858], ["Zr", "1a", 0.7864, 0.3156, 0.0325], ["Zr", "1a", 0.9705, 0.7929, 0.2544], ["O", "1a", 0.2855, 0.088, 0.0628], ["O", "1a", 0.4748, 0.4826, 0.2684], ["O", "1a", 0.4808, 0.3074, 0.5493], ["O", "1a", 0.4972, 0.8059, 0.5153], ["O", "1a", 0.5308, 0.7949, 0.0109], ["O", "1a", 0.7047, 0.5231, 0.0072], ["O", "1a", 0.7146, 0.7735, 0.8002], ["O", "1a", 0.9772, 0.2684, 0.5546], ["N", "1a", 0.0137, 0.2646, 0.058], ["N", "1a", 0.0208, 0.7631, 0.0198], ["N", "1a", 0.0238, 0.5799, 0.2955], ["N", "1a", 0.209, 0.7629, 0.7582], ["N", "1a", 0.2214, 0.9907, 0.5118], ["N", "1a", 0.2486, 0.5721, 0.0511], ["N", "1a", 0.2656, 0.5014, 0.5235], ["N", "1a", 0.2993, 0.3081, 0.8178], ["N", "1a", 0.5105, 0.0217, 0.3166], ["N", "1a", 0.5245, 0.0633, 0.8266], ["N", "1a", 0.7385, 0.2603, 0.2403], ["N", "1a", 0.7569, 0.8008, 0.3243], ["N", "1a", 0.787, 0.3001, 0.7701], ["N", "1a", 0.7911, 0.5463, 0.5565], ["N", "1a", 0.9779, 0.9986, 0.7421], ["N", "1a", 0.9891, 0.0496, 0.2523]], "relaxed_in": "r²SCAN", "starting_structure": "a calculated one from the Materials Project"}, "ground_state": {"method": "r²SCAN", "program": "our DFT code", "energy_above_hull_meV_per_atom": 6, "magnetic_order": "none"}, "notes_on_the_results": {"notes": ["The remaining notes are on the crystal's structure and ground state.", "The crystal lies 6 meV per atom above another structure of this formula, one from the Materials Project in space group P1 too but with its atoms arranged differently."]}, "run_times": {"this_property": ["Our DFT code, r²SCAN single point with density of states (40 atoms, 4×4×4 k-mesh, 8×8×8 k-mesh for the density of states): 21 min on 16 vCPUs (Intel Xeon)."]}}